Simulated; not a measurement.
{"formula": "CaCuO2", "space_group": "Cmmm", "property": "magnetic ordering temperature, exchange couplings and magnons", "method": {"name": "r²SCAN linear response, with a classical Monte Carlo", "program": "The DFT code and UppASD 6.0.2", "known_error": "On insulators it came within a fifth of the measured ordering temperature for 10 of 16 in our first test, but within a quarter for only 3 of 11 in a second, where it gave 0.5 to 5 times the measured one."}, "notes": ["The spins are turned slightly, with all the electrons free to relax, and the energy is mapped on E = −Σ J e·e over pairs of unit vectors, so a positive J favours parallel spins.", "The response is on a k-mesh of 512 points, with 172 empty bands and a smearing of 0.1 eV.", "The response leaves out the U with which the crystal was relaxed.", "The Curie–Weiss temperature is much rougher than an ordering temperature, and can have the wrong sign where couplings compete.", "An element's sites are numbered as they come in the structure.", "The remaining notes are on the crystal's structure and ground state.", "In our tests on ten oxides and oxychlorides of divalent Cu, the gap in r²SCAN with a U missed measured ones by 0.4 eV on average, and was from 1.0 too narrow to 0.4 too wide.", "r²SCAN+U can choose the wrong magnetic order, or give one to a crystal that really has none."], "caution": "Some of these results are doubtful; see the notes after them.", "values": {"neel_temperature_K": null}, "structure": {"cell": {"a": 6.582, "b": 9.274, "c": 3.133}, "sites": [["Ca", "4e", 0.25, 0.25, 0], ["Cu", "2c", 0.5, 0, 0.5], ["Cu", "2d", 0, 0, 0.5], ["O", "4g", 0.1955, 0, 0], ["O", "4j", 0, 0.2983, 0.5]], "relaxed_in": "r²SCAN+U (U = 3 eV on Cu)", "starting_structure": "a calculated one from the Materials Project"}, "ground_state": {"method": "r²SCAN+U", "program": "dft", "energy_above_hull_meV_per_atom": 89, "magnetic_order": "antiferromagnetic"}, "notes_on_the_results": {"notes": ["Since this calculation closes the gap, none of the figures below is given as a value.", "In this calculation it is a metal, although the ground state has a gap, so what follows are a metal's couplings and may be far from the insulator's. Its spins are Cu1 0.68 and Cu2 0.72 μB, with what they induce around them.", "The chief couplings in meV, each with the first atom's number of such neighbours and how their spins lie: Cu1–Cu1 +4.6 (2 at 3.13 Å, opposed); Cu2–Cu2 −3.0 (2 at 3.13 Å, opposed), −5.7 (2 at 6.27 Å, parallel); Cu1–Cu2 +3.0 (2 at 3.29 Å, parallel), −13.1 (4 at 4.54 Å, opposed), +1.7 (2 at 4.64 Å, parallel). They are chosen by strength, number and nearness, and the strongest left out is Cu2–Cu2 +2.1 (2 at 6.58 Å, parallel).", "All of one atom's couplings add up to: Cu1 +57.4, Cu2 +64.6 meV. In such a sum each counts as positive where it favours this order. The model fades them out between 7 and 14 Å, and each sum is of the faded ones, though the chief couplings are given whole. In the model, parallel spins lie 52 meV per spin above this order, with the structure held.", "In the model this order is stable against every small turn, so no spiral, canting or other order lies lower.", "In a classical Monte Carlo (UppASD) it orders at 163 K, against 236 K in mean field. Moments this small change their size as they turn, which the model leaves out, so the temperatures may be wrong by a factor of two or more. The Curie–Weiss temperature is −170 K.", "Magnons, by UppASD's linear spin-wave theory without anisotropy: their band is 225 meV wide, and long waves travel at 85 km/s in the fastest direction and 28 in the slowest. The higher magnons would be broadened by the electrons' spin flips. The model holds these small moments at a fixed size, so its magnons may be far off.", "The remaining notes are on the crystal's structure and ground state.", "Another structure of this formula, one from the Materials Project in space group P4/mmm, lies 76 meV per atom below the crystal."]}, "run_times": {"this_property": ["r²SCAN single point (16 atoms, 72 k-points, spin-polarised, light settings): 25 s on 4 vCPUs (AMD EPYC).", "r²SCAN single point with exchange couplings (16 atoms, 512 k-points, spin-polarised): 44 min on 16 vCPUs (AMD EPYC).", "UppASD, classical Heisenberg Monte Carlo temperature scan with the model's ground state and spin waves (4 spins and 484 couplings per cell, supercells of some thousands of spins): 24 s on 16 vCPUs (AMD EPYC).", "Together these used 12 vCPU-hours."]}}